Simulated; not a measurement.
{"formula": "Ba2Cu2O3", "space_group": "C2/m", "property": "phonon spectrum", "method": {"name": "harmonic phonons by finite displacements in r²SCAN", "program": "The DFT code for the forces and phonopy 4.13 for the interpolation, with our own scripts for the force constants and sums", "known_error": "In our tests of r²SCAN on insulators without moments, the highest optical frequency at Γ, without any longitudinal shift, was typically 1.3% from the measured one (91 crystals) and the entropy at 298 K 1.2% (62), with nine in ten within about 6 and 4%, but one soft polar mode was 30% too low."}, "notes": ["The force constants are from frozen waves at 12 distinct wavevectors, on a superlattice that is at least 11 Å across.", "The LO–TO splitting is from Born charges and ε∞ found by perturbation theory with r²SCAN.", "The optical frequencies at Γ are without the shift of the longitudinal modes.", "The sums over the modes are given whether or not the crystal survives to each temperature, and leave out anharmonicity and thermal expansion.", "An instability between the calculated wavevectors could be missed, as could a weak one to a uniform strain.", "The Debye temperature is that of a Debye spectrum with the same mean frequency, and can lie far from the usual one, which rests on the sound waves.", "The dispersion's lines are in the reciprocal axes of the conventional cell, and run from Γ up to the wave that doubles the primitive cell. A point with * is interpolated, which is least sure for the lowest branches, and can make a real mode imaginary. At ζ = 0 the longitudinal modes have their shift for that direction.", "Wavevectors q are in the reciprocal axes of the conventional cell.", "The remaining notes are on the crystal's structure and ground state.", "r²SCAN binds monovalent Cu in oxides too weakly against divalent Cu and the metal, by about 0.1 eV for each Cu atom in our test against measurement. So it makes Cu₂O unstable against CuO and Cu, though the real one is stable.", "r²SCAN puts Cu's and Ag's filled d levels too high, so such a compound's gap is typically 0.8 to 1.5 eV too narrow, and can close."], "structure": {"cell": {"a": 13.34, "b": 4.073, "c": 5.584, "beta": 103.07}, "sites": [["Ba", "4i", 0.3659, 0, 0.7061], ["Cu", "4i", 0.0839, 0, 0.7866], ["O", "2a", 0, 0, 0], ["O", "4i", 0.17, 0, 0.59]], "relaxed_in": "r²SCAN", "starting_structure": "a calculated one from the Alexandria database"}, "values": {"has_imaginary_modes": false, "highest_frequency_cm-1": 802, "optical_frequencies_at_gamma_cm-1": [54, 77, 99, 109, 123, 125, 125, 135, 139, 164, 240, 250, 252, 271, 313, 640, 678, 765], "highest_longitudinal_frequency_at_gamma_cm-1": 802, "frequencies_at_zone_boundary_cm-1": {"q = (1, 0, 1/2)": [19, 26, 59, 66, 77, 91, 95, 120, 121, 125, 132, 143, 155, 245, 250, 256, 266, 321, 654, 702, 769], "q = (1, 0, 0)": [43, 44, 48, 61, 91, 98, 106, 114, 125, 127, 128, 146, 186, 245, 246, 252, 266, 345, 672, 677, 773], "q = (1/2, 1/2, 1/2)": [47, 59, 60, 79, 84, 101, 109, 124, 127, 129, 136, 149, 161, 248, 253, 260, 303, 307, 653, 657, 765], "q = (0, 0, 1/2)": [48, 55, 63, 69, 78, 89, 97, 98, 116, 125, 133, 147, 169, 245, 250, 257, 264, 336, 662, 678, 775], "q = (1/2, 1/2, 0)": [57, 63, 79, 81, 92, 97, 106, 117, 121, 124, 135, 147, 158, 248, 248, 261, 306, 312, 646, 664, 760]}, "dispersion_cm-1": {"(ζ, 0, 0)": {"ζ = 0": [0, 0, 0, 54, 77, 99, 119, 123, 125, 125, 135, 145, 189, 240, 250, 252, 271, 351, 668, 678, 776], "ζ = 1/4*": [12, 16, 27, 55, 73, 101, 116, 124, 125, 126, 134, 145, 188, 241, 250, 252, 270, 350, 668, 678, 775], "ζ = 1/2*": [24, 30, 49, 62, 65, 104, 110, 124, 125, 127, 130, 146, 187, 243, 248, 252, 268, 348, 670, 677, 774], "ζ = 3/4*": [35, 41, 56, 58, 79, 103, 105, 119, 125, 127, 128, 146, 186, 245, 246, 251, 267, 346, 671, 677, 774], "ζ = 1": [43, 44, 48, 61, 91, 98, 106, 114, 125, 127, 128, 146, 186, 245, 246, 252, 266, 345, 672, 677, 773]}, "(0, ζ, 0)": {"ζ = 0": [0, 0, 0, 54, 77, 109, 118, 123, 125, 128, 135, 139, 164, 250, 252, 271, 313, 317, 641, 678, 765], "ζ = 1/4*": [29, 43, 55, 71, 93, 111, 112, 120, 121, 123, 136, 140, 156, 249, 254, 267, 309, 317, 640, 672, 762], "ζ = 1/2*": [55, 64, 78, 83, 93, 98, 103, 119, 120, 126, 132, 151, 156, 246, 250, 261, 304, 314, 646, 664, 760], "ζ = 3/4*": [52, 58, 69, 72, 96, 99, 106, 119, 124, 127, 133, 142, 155, 246, 252, 263, 290, 322, 662, 666, 765], "ζ = 1": [43, 44, 48, 61, 91, 98, 106, 114, 125, 127, 128, 146, 186, 245, 246, 252, 266, 345, 672, 677, 773]}, "(0, 0, ζ)": {"ζ = 0": [0, 0, 0, 54, 77, 99, 117, 123, 125, 125, 135, 150, 189, 240, 250, 252, 271, 339, 653, 678, 781], "ζ = 1/8*": [14, 17, 31, 56, 75, 99, 112, 123, 125, 126, 135, 148, 186, 241, 250, 253, 269, 339, 654, 678, 780], "ζ = 1/4*": [27, 35, 56, 61, 69, 98, 103, 119, 121, 126, 134, 145, 180, 243, 250, 255, 265, 338, 658, 678, 778], "ζ = 3/8*": [40, 52, 62, 64, 78, 91, 98, 108, 117, 126, 133, 146, 172, 244, 250, 256, 264, 337, 661, 678, 776], "ζ = 1/2": [48, 55, 63, 69, 78, 89, 97, 98, 116, 125, 133, 147, 169, 245, 250, 257, 264, 336, 662, 678, 775]}}, "density_of_states": {"bin_width_cm-1": 40, "percent_of_modes": [2, 16, 18, 25, 1, 0, 16, 6, 2, 0, 0, 0, 0, 0, 0, 0, 9, 1, 0, 5]}, "mean_frequency_cm-1": 228, "mean_frequency_by_element_cm-1": {"Ba": 96, "Cu": 173, "O": 352}, "debye_temperature_of_the_mean_frequency_K": 437, "widest_gap_cm-1": 269, "branch_groups": [{"branches": 13, "range_cm-1": [0, 194], "kinetic_energy_percent": {"Ba": 45, "Cu": 36, "O": 19}}, {"branches": 5, "range_cm-1": [240, 371], "kinetic_energy_percent": {"O": 78, "Cu": 18}}, {"branches": 2, "range_cm-1": [640, 702], "kinetic_energy_percent": {"O": 83, "Cu": 16}}, {"branches": 1, "range_cm-1": [760, 802], "kinetic_energy_percent": {"O": 88, "Cu": 12}}], "zero_point_energy_meV_per_atom": 42.4, "vibrational_free_energy_meV_per_atom": {"50 K": 42, "100 K": 37, "200 K": 17, "298 K": -13, "600 K": -144, "1000 K": -375}, "vibrational_entropy_J_per_K_mol_atoms": {"50 K": 4.8, "100 K": 12.8, "200 K": 24.8, "298 K": 33.1, "600 K": 49.2, "1000 K": 61.6}, "isochoric_heat_capacity_J_per_K_mol_atoms": {"50 K": 8.2, "100 K": 14.7, "200 K": 19.6, "298 K": 21.7, "600 K": 23.9, "1000 K": 24.5}, "isochoric_specific_heat_at_298_K_J_per_g_K": 0.338, "mean_on_site_force_constant_N_per_m": {"Ba": 96, "Cu": 208, "O": 167}, "rms_displacement_along_one_axis_at_298_K_Å": {"Ba": 0.113, "Cu": 0.115, "O": 0.142}, "rms_displacement_along_one_axis_at_0_K_Å": {"Ba": 0.041, "Cu": 0.049, "O": 0.071}, "rms_displacement_by_axis_at_298_K_Å": {"Ba": {"a": 0.112, "b": 0.108, "c": 0.123}, "Cu": {"a": 0.107, "b": 0.124, "c": 0.107}, "O": {"a": 0.123, "b": 0.162, "c": 0.124}}}, "ground_state": {"method": "r²SCAN", "program": "dft", "energy_above_hull_meV_per_atom": 41, "magnetic_order": "none"}, "notes_on_the_results": {"notes": ["The zone's boundary is listed only where a wave doubles the cell. The softest mode there has 67% of its kinetic energy on Ba and 33% on O, and moves the atoms mostly along b. O moves furthest."]}, "run_times": {"this_property": ["r²SCAN single point, 17 runs (7 atoms, 192 k-points): 18 to 25 s each on 4 vCPUs (AMD EPYC), summing to 6.4 min.", "r²SCAN single point, 100 runs: from 9 s (14 atoms, 96 k-points) to 53 s (42 atoms, 32 k-points) on 16 vCPUs (AMD EPYC), summing to 41 min.", "r²SCAN DFPT permittivity and Born charges with their ground state (7 atoms, 120 k-points, further k-points of its own for the field's response): 13 s on 16 vCPUs (AMD EPYC).", "phonopy, phonon spectrum and thermal properties from given force constants (7 atoms): 3 s on 4 vCPUs (Intel Xeon).", "phonopy, phonon density of states from given force constants (7 atoms): 2 s on 4 vCPUs (Intel Xeon).", "phonopy, phonon dispersion from given force constants (7 atoms): 1 s on 4 vCPUs (Intel Xeon).", "Together these used 11 vCPU-hours."]}}